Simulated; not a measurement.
{"formula": "Na2Ag2NpTe4", "space_group": "C2/m", "property": "Mössbauer parameters", "of": {"nucleus": "237Np"}, "method": {"name": "r²SCAN+rVV10", "program": "dft", "known_error": "In our tests its isomer shifts missed 6 measured ones by 6 mm/s on average, of a range of 92."}, "notes": ["The parameters are for atoms at rest. They are calculated with harder PAW data than usual. Velocities are for the γ ray of 59.54 keV. The coupling is eQVzz, for the ground level's tabulated quadrupole moment Q of +3886 mb (Stone, IAEA, INDC(NDS)-0833, 2021).", "The isomer shift is against NpAl₂, from the density at the nucleus by a straight line that is fitted to the measured shifts of 6 sites. So few sites, of which only one is in a metal, make the known error itself unsure. The one of Np(VI) was missed by 16 mm/s when it was left out of the fit. We haven't compared this nucleus's calculated couplings with measured ones.", "Spin–orbit coupling is left out, which can move the gradients at and beside Np and Te. In our tests it moved some heavy elements' by next to nothing, and Bi's in Bi₂Se₃ by over half.", "The gradients are those of the magnetic state, whose order, uneven filling of the orbitals or slight distortion can give a site a gradient or an asymmetry that the structure's symmetry forbids.", "The remaining notes are on the crystal's structure and ground state.", "A partly filled 5f shell has several states in r²SCAN, and a calculation can end in one that is up to 0.1 eV per atom above the lowest, with another gap and another ranking of the magnetic orders.", "The ground state's moments on neptunium are the spins alone, without the orbital moments that spin–orbit coupling brings. The real moments on neptunium, and their order, may be quite different, or they may vanish.", "r²SCAN+rVV10 can choose the wrong magnetic order, or give one to a crystal that really has none."], "caution": "The crystal's structure or ground state is in some doubt; see the notes after the results.", "structure": {"cell": {"a": 15.858, "b": 4.386, "c": 8.135, "beta": 115.06}, "sites": [["Na", "4i", 0.1317, 0, 0.5752], ["Ag", "4i", 0.3131, 0, 0.0063], ["Np", "2a", 0, 0, 0], ["Te", "4i", 0.2107, 0, 0.2311], ["Te", "4i", 0.5023, 0, 0.7367]], "relaxed_in": "r²SCAN+rVV10", "starting_structure": "a calculated one from the Alexandria database"}, "values": {"sites": {"Np": {"isomer_shift_mm_per_s": 8, "quadrupole_coupling_mm_per_s": null}}}, "ground_state": {"method": "r²SCAN+rVV10", "program": "dft", "energy_above_hull_meV_per_atom": 20, "magnetic_order": "antiferromagnetic"}, "notes_on_the_results": {"notes": ["At Np the calculation gives a quadrupole coupling eQVzz of +20.58 mm/s, from Vzz = +10.5 at 55° to its shortest bond (to Te) and η = 0.64, with Vzz in 10²¹ V/m².", "No quadrupole coupling is given as a value, since the f shell may be partly filled, and this calculation can't be relied on for which of its orbitals are filled.", "No hyperfine field is given, since at Np it usually comes mostly from the 5f electrons' orbital moment, which needs spin–orbit coupling.", "The remaining notes are on the crystal's structure and ground state.", "Against the structure on which the magnetic orders were first compared, the lowest one's relaxation strains the crystal by up to 1.1% and shifts atoms by up to 0.05 Å.", "The ground state's band edges weren't searched for again with spin–orbit coupling, so its gap with that may be too wide.", "In r²SCAN+rVV10, a gap as narrow as this crystal's is often half the real one, or less."]}, "run_times": {"this_property": ["r²SCAN+rVV10 single point with electric field gradients (18 atoms, 96 k-points, spin-polarised, 800 eV cutoff): 9.8 min on 16 vCPUs (AMD EPYC)."]}}